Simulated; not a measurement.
{"formula": "NiTeS", "space_group": "P3m1", "property": "electric field gradients and quadrupole couplings", "method": {"name": "r²SCAN+rVV10", "program": "our DFT code", "known_error": "In our tests on 74 crystals, 83 quadrupole couplings of various elements lay typically 10% from the measured ones, and within 25% four times in five, though small ones can be far off."}, "notes": ["The gradients are for atoms at rest. Vzz is the tensor's principal value of largest size. A coupling is the size of eQVzz/h, for the isotope's tabulated quadrupole moment Q (Stone, IAEA, INDC(NDS)-0833, 2021).", "Spin–orbit coupling is left out, which can move the gradients at and beside Te. In our tests it moved some heavy elements' by next to nothing, and Bi's in Bi₂Se₃ by over half.", "The gradient at Ni is less sure than the known error says. In our repeats of gradients over 0.3 × 10²¹ V/m² that passed our other checks, our DFT code's and VASP's sizes differed by over a quarter at 17 of 48 sites of Ni and 12 of 44 of Ir, against 4% of all others."], "caution": "Some of these results are doubtful; see the notes after them.", "values": {"sites": {"Ni": {"Vzz_1e21_V_per_m2": 1.76, "asymmetry": 0.0, "isotope": "61Ni", "quadrupole_coupling_size_MHz": 6.91, "highest_NQR_line_MHz": 3.45}, "Te": {"Vzz_1e21_V_per_m2": 3.27, "asymmetry": 0.0}, "S": {"Vzz_1e21_V_per_m2": 3.29, "asymmetry": 0.0, "Vzz_axis": "along c", "isotope": "33S", "quadrupole_coupling_size_MHz": 5.53, "highest_NQR_line_MHz": 2.76}}}, "structure": {"cell": {"a": 3.608, "c": 4.936}, "sites": [["Ni", "1a", 0, 0, 0], ["Te", "1b", "1/3", "2/3", 0.2869], ["S", "1c", "2/3", "1/3", 0.7875]], "relaxed_in": "r²SCAN+rVV10", "starting_structure": "a calculated one from the Alexandria database"}, "ground_state": {"method": "r²SCAN+rVV10", "program": "our DFT code", "energy_above_hull_meV_per_atom": 80, "magnetic_order": "none"}, "notes_on_the_results": {"notes": ["By Löwdin's projections, S's p orbital along the axis of Vzz holds 1.49 electrons, and the two across it 1.56 each on average. These counts move charge from anions to cations, so they compare only between sites with like neighbours, and to about 0.03 electron. In our tests an imbalance of under 0.2 electron followed the gradient poorly.", "At Ni and Te, a coarser mesh of k-points may change the gradient by up to a quarter, or by 0.04 × 10²¹ V/m² where it is small."]}, "run_times": {"this_property": ["Our DFT code, r²SCAN+rVV10 single point with electric field gradients, 2 runs (3 atoms): 31 s (7,776 k-points) and 34 s (22,103 k-points) on 16 vCPUs (Intel Xeon).", "Our DFT code, r²SCAN+rVV10 single point (3 atoms, 3,888 k-points): 48 s on 4 vCPUs (Intel Xeon).", "Together these used 21 vCPU-minutes."]}}